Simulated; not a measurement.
{"formula": "RbK2TiCl6", "space_group": "P1", "property": "Bader charges", "method": {"name": "r²SCAN+U+rVV10 (U = 1.4 eV on Ti), with Bader's analysis of the density", "program": "our DFT code", "known_error": "In our tests on over 100 crystals, our DFT code's and VASP's mean charges of an element differed by 0.01 e in the median, and by about 0.3 e at most, in perchlorates, where our DFT code's match a calculation with all the electrons."}, "notes": ["A Bader charge is not an oxidation state: in a salt it's usually smaller, and in an alloy it also counts how the atoms share the space.", "Our own script averages the atoms' charges, and gives any maximum of the density on a bond between two like atoms of a non-metal or metalloid to those atoms.", "The remaining notes are on the crystal's structure and ground state.", "In our tests on five chlorides and bromides, the gap in r²SCAN with a U was up to 1.5 eV too narrow.", "r²SCAN+U+rVV10 can choose the wrong magnetic order, or give one to a crystal that really has none.", "A U can give moments to a compound with one d electron that really has none, as it does the metal SrVO₃, and VO₂, whose ions really pair.", "With a U, an order of the d orbitals can distort a crystal far more than it really does."], "caution": "The crystal's structure or ground state is in some doubt; see the notes after the results.", "structure": {"cell": {"a": 7.517, "b": 7.522, "c": 7.596, "alpha": 119.64, "beta": 90.18, "gamma": 119.6}, "sites": [["Rb", "1a", 0, 0, 0], ["K", "1a", 0.2108, 0.4253, 0.6373], ["K", "1a", 0.7233, 0.4474, 0.1697], ["Ti", "1a", 0.5074, 0.0147, 0.5235], ["Cl", "1a", 0.1859, 0.58, 0.308], ["Cl", "1a", 0.3135, 0.1465, 0.7582], ["Cl", "1a", 0.395, 0.117, 0.3051], ["Cl", "1a", 0.6081, 0.926, 0.7605], ["Cl", "1a", 0.7228, 0.9128, 0.3057], ["Cl", "1a", 0.8316, 0.4443, 0.7607]], "relaxed_in": "r²SCAN+U+rVV10 (U = 1.4 eV on Ti)", "starting_structure": "a calculated one from the Alexandria database"}, "values": {"mean_charges_e": {"Rb": 0.86, "K": 0.88, "Ti": 1.95, "Cl": -0.76}, "mean_basin_volumes_Å3": {"Rb": 27.2, "K": 22.2, "Ti": 9.6, "Cl": 35.5}}, "ground_state": {"method": "r²SCAN+U+rVV10", "program": "our DFT code", "energy_above_hull_meV_per_atom": 52, "magnetic_order": "ferromagnetic", "kind_of_order_is_decided_in_this_method": false}, "notes_on_the_results": {"notes": ["The basins leave out 4% of the cell, where the density is under 0.001 electrons per bohr³.", "The remaining notes are on the crystal's structure and ground state.", "The crystal's structure is within 0.1 Å of space group R3.", "The crystal's relaxation began in space group R3 with 10 atoms in the primitive cell, and didn't keep that symmetry.", "The magnetic order is undecided, since the lowest states are too close to rank with confidence. The spins lie 7.5 Å or more apart and hardly couple, so they would be paramagnetic at all but the lowest temperatures."]}, "run_times": {"this_property": ["Our DFT code, r²SCAN+U+rVV10 single point with Bader charges (10 atoms, 144 k-points, spin-polarised): 67 s on 16 vCPUs (Intel Xeon)."]}}